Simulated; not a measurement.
{"formula": "Ba4Bi3InO12", "space_group": "Im-3m", "property": "optical response and colour of a metal", "method": {"name": "r²SCAN", "program": "dft", "known_error": "In our tests on 21 metals, its reflectance near 633 nm missed the measured one by 4 percentage points in the median, but by 19 to 28 in copper, TiN and AuAl₂, and in an earlier test by 38 in VN."}, "notes": ["The spectrum is that of independent particles, without local fields or spin–orbit coupling. The free electrons' damping isn't calculated, but taken as 0.1 eV. The transitions between bands are smeared by 0.1 eV, and their lifetimes, which would smooth peaks and dips, are left out.", "A reflectance is a flat surface's at normal incidence, and the colour is that of its mirror reflection in daylight. They and ε are means over polarisations. The film is free-standing and has that mean ε, and the sunlight is AM1.5G. The sphere is far smaller than the wavelength, and a value for a range is a mean over photon energy. The dip is the lowest clear local minimum from 390 to 750 nm, and its place is only rough.", "The lowest plasmon is taken as the first energy at which ε₁ rises through zero with an ε₂ under 2, or under 5 if that zero is sharp. The strongest peak of energy loss can lie far higher."], "caution": "The crystal's structure or ground state is in some doubt; see the notes after the results.", "values": {"unscreened_plasma_energy_of_free_electrons_eV": 2.16, "lowest_plasmon_eV": 1.47, "interband_onset_eV": null, "width_of_clear_window_above_plasmon_eV": 0.91, "reflectance_percent": {"450 nm": 15, "550 nm": 12, "633 nm": 6, "650 nm": 5}, "permittivity_at_633_nm": {"ε1": 2.6, "ε2": 0.32}, "dip_in_reflectance": {"wavelength_nm": 720, "reflectance_percent": 2}, "interband_ε2": {"0.5 eV": 32, "0.75 eV": 10, "1 eV": 2.8, "1.25 eV": 1.3, "1.5 eV": 0.93, "2 eV": 0.24, "3 eV": 2.0, "5 eV": 2.6}, "colour_CIELAB": {"L*": 39, "a*": -8, "b*": -10, "C*": 13}, "sunlight_absorbed_by_an_opaque_piece_percent": 71, "daylight_through_a_10_nm_film_percent": 90, "absorption_of_a_small_sphere_in_water_um2_per_um3": {"400 to 700 nm": 5.4, "700 to 1350 nm": 24}, "mean_interband_ε2_from_800_to_2500_nm": 7.5}, "structure": {"cell": {"a": 8.604}, "sites": [["Ba", "8c", 0.25, 0.25, 0.25], ["Bi", "6b", 0, 0.5, 0.5], ["In", "2a", 0, 0, 0], ["O", "12d", 0.25, 0, 0.5], ["O", "12e", 0.2508, 0, 0]], "relaxed_in": "r²SCAN", "starting_structure": "a calculated one from the Alexandria database"}, "ground_state": {"method": "r²SCAN", "program": "dft", "energy_above_hull_meV_per_atom": 13, "magnetic_order": "none"}, "notes_on_the_results": {"notes": ["With the transitions between bands, the lowest plasmon lies at 1.47 eV, where the mean ε₁ rises through zero and ε₂, with the free electrons' part, is 1.1.", "Up to 8 eV, the mean ε₂ of the transitions between bands has local peaks of 33 at 0.5 eV and 3.0 at 4.1 eV. It is already over 1 at 0.3 eV, the lowest energy that is looked at, so no onset is given. But it falls under 1 higher up. Counting only energies below 5 eV, it stays there longest from 1.42 eV, and that stretch ends at 2.37 eV. It stays under 1 from the plasmon up to 2.37 eV, which is a clear window of 0.91 eV.", "Between 0.5 and 5 eV, a small sphere of it in water absorbs with its most prominent peak at 1.18 eV, where its cross-section for each volume is 66 μm² per μm³ and ε is −3.1 + 1.8i. The sphere's plasmon needs ε₁ near −3.5 and a small ε₂.", "The remaining notes are on the crystal's structure and ground state.", "By the formula's charges, its Bi has a partly filled s shell, so in the real crystal those ions may split into two valences and open a gap. In our tests BaBiO₃, SrBiO₃ and BiO₂ were metals with one Bi site, but had gaps in lower forms with two."]}, "run_times": {"this_property": ["r²SCAN single point with independent-particle optics (20 atoms, 6×6×6 k-mesh, 116 empty bands): 26 min on 4 vCPUs (AMD EPYC)."]}}